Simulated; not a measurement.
{"formula": "RaBi2O6", "space_group": "P-31m", "property": "relaxed structure and formation energy", "method": {"name": "r²SCAN", "program": "dft", "known_error": "On oxides and halides in our tests, it missed measured formation enthalpies by 0.07 eV per atom and volumes by 1% on average."}, "notes": ["A learned potential took the relaxation's first steps, and DFT finished it. No distortion of lower symmetry was looked for, except any that an order of spins or orbitals brings, so the crystal may be unstable against one.", "The values with spin–orbit coupling rest on a further run, with no atom moved. All the others leave it out. In our tests on four compounds of Pb, formation energies lay 0.12 eV per atom below measured enthalpies on average without the coupling, and 0.03 below with it.", "The hull is built from a list of measured and predicted phases of these elements, in the same method. Most of those were relaxed by a learned potential and then loosely by DFT, which in a few left the potential's cell as it was.", "Without spin–orbit coupling, which lowers free atoms of Tl, Pb, Bi and Po, the cohesive energy is too high.", "The formation energy is relative to bcc Ra, rhombohedral Bi and O₂ molecules.", "Nearly all the compounds of Ra from which the hull is built are copies of like elements' compounds, so a missing competing phase is likelier than usual.", "Radium has no stable isotope, so this crystal is radioactive.", "The gap in r²SCAN is typically 20 to 30% too narrow, by our tests."], "structure": {"cell": {"a": 5.624, "c": 5.964}, "sites": [["Ra", "1a", 0, 0, 0], ["Bi", "2d", "1/3", "2/3", 0.5], ["O", "6k", 0.3851, 0, 0.2999]], "relaxed_in": "r²SCAN", "before_relaxation": {"source": "a guess, made by putting other elements into another crystal's structure, with its cell estimated from like compounds, by learned potentials and a fit to DFT's volumes", "space_group": "P-31m", "cell": {"a": 5.639, "c": 5.861}, "sites": [["Ra", "1a", 0, 0, 0], ["Bi", "2d", "1/3", "2/3", 0.5], ["O", "6k", 0.3833, 0, 0.2951]]}}, "values": {"formation_energy_eV_per_atom": -1.472, "energy_above_hull_meV_per_atom": 0, "cohesive_energy_eV_per_atom": 4.04, "band_gap_eV": 1.78, "gap_is_direct": false, "least_direct_gap_eV": 1.84, "density_g_per_cm3": 7.52, "volume_Å3_per_atom": 18.15, "magnetic_order": "none", "formation_energy_with_spin_orbit_eV_per_atom": -1.369, "band_gap_with_spin_orbit_eV": 1.78, "least_direct_gap_with_spin_orbit_eV": 1.78, "dimensions_of_bonding": 3, "is_polar": false, "nearest_neighbours_Å": {"Bi–O": 2.12, "Ra–O": 2.81}, "neighbours": {"Ra": "6 O at 2.81 Å [RaO₆ octahedron, angles 84 to 96°]", "Bi": "6 O at 2.12 Å [BiO₆ octahedron, angles 80 to 99°]", "O": "2 Bi at 2.12 Å (100° apart) and 1 Ra at 2.81 Å"}, "shortest_distances_of_other_pairs_Å": {"Bi–Bi": 3.25}, "lowest_mixture_of_other_formulas": [{"formula": "RaBiO3", "space_group": "R-3", "share_of_atoms": 0.556, "formation_energy_eV_per_atom": -1.94, "structure_is_by_analogy": true}, {"formula": "BiO2", "space_group": "C2/c", "share_of_atoms": 0.333, "formation_energy_eV_per_atom": -1.1, "structure_is_from": "the Materials Project"}, {"formula": "O2", "space_group": "C2/m", "share_of_atoms": 0.111, "formation_energy_eV_per_atom": -0.028, "structure_is_from": "the Materials Project"}], "energy_above_that_mixture_meV_per_atom": -24}, "notes_on_the_results": {"notes": ["Through its 6 O, Ra shares corners with 12 Bi. Through its 6 O, Bi shares edges with 3 Bi, and corners with 6 Ra.", "An estimate puts this formula's other structure higher. It rests on a stored DFT result in the DFT code's r²SCAN+rVV10, shifted by a fit to the scale of the DFT code's r²SCAN. Only the shift depends on a structure that a learned potential relaxed.", "The relaxed crystal is itself among the listed phases, one built by analogy with a form of SrBi₂O₆.", "No moments survive from a start with parallel spins.", "The band gap is indirect, from a point near k = (0.14, 0.14, 0.14) to Γ. The least direct gap lies at Γ. Here k is in the reciprocal axes of the conventional cell."]}, "run_times": {"relaxation_and_ground_state": ["The learned potential PET-MAD, first guess at the structure, which DFT may not use (9 atoms): 11 s on 4 vCPUs (Intel Xeon).", "r²SCAN single point, 3 runs (9 atoms): from 6 s (4×4×4 k-mesh) to 25 s (4×4×4 k-mesh, spin-polarised) on 4 vCPUs (Intel Xeon), summing to 46 s.", "r²SCAN relaxation (9 atoms, 4×4×4 k-mesh, 6 steps): 33 s on 4 vCPUs (Intel Xeon).", "r²SCAN single point with band energies, 2 runs (9 atoms, 4×4×4 k-mesh): 10 s (bands at 15 k-points) and 24 s (bands at 67 k-points) on 4 vCPUs (Intel Xeon).", "r²SCAN+SOC single point with band energies (9 atoms, 4×4×4 k-mesh, bands at 11 k-points): 50 s on 4 vCPUs (Intel Xeon).", "Together these used 12 vCPU-minutes."]}}